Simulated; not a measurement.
{"formula": "HfZr2N4", "space_group": "Cmcm", "property": "elastic stiffness", "method": {"name": "r²SCAN, from the stresses under strains of about 1% with the atoms relaxed, at 0 K", "program": "dft", "known_error": "In our tests of r²SCAN on semiconductors and insulators without moments, the bulk modulus was typically 6% from the measured one (167 crystals), and the shear modulus 4%, mostly too high (57)."}, "notes": ["The constants are the independent ones, in Voigt's notation, with x along a and y in the plane of a and b.", "The first three moduli are a polycrystal's, as Hill's means of Reuss's and Voigt's bounds, and they give the sound speeds and the Debye temperature. The hydrostatic bulk modulus is a single crystal's, in the limit of zero pressure. The minimum conductivity is Cahill's estimate of what vibrations alone would carry in the same solid fully disordered, at high temperature, and isn't the crystal's.", "An elastically stable crystal can still have unstable vibrations.", "The values leave out spin–orbit coupling."], "caution": "The crystal's structure or ground state is in some doubt; see the notes after the results.", "structure": {"cell": {"a": 3.112, "b": 10.432, "c": 10.482}, "sites": [["Hf", "4c", 0, 0.1163, 0.25], ["Zr", "8f", 0, 0.3686, 0.0742], ["N", "4a", 0, 0, 0], ["N", "4c", 0, 0.4769, 0.25], ["N", "8f", 0, 0.271, 0.6224]], "relaxed_in": "r²SCAN", "starting_structure": "a calculated one from the Alexandria database"}, "values": {"bulk_modulus_GPa": 238, "shear_modulus_GPa": 119, "young_modulus_GPa": 305, "poisson_ratio": 0.29, "elastically_stable": true, "elastic_constants_GPa": {"C11": 580, "C12": 107, "C13": 111, "C22": 476, "C23": 168, "C33": 346, "C44": 151, "C55": 56.1, "C66": 109}, "density_g_per_cm3": 8.14, "hydrostatic_bulk_modulus_GPa": 235, "bulk_modulus_bounds_GPa": [235, 242], "shear_modulus_bounds_GPa": [107, 131], "universal_anisotropy_index": 1.2, "bulk_over_shear_modulus": 2.01, "young_moduli_along_x_y_z_GPa": [537, 390, 277], "linear_compressibilities_along_x_y_z_per_TPa": [1.13, 1.15, 1.97], "longitudinal_sound_speed_km_per_s": 6.98, "transverse_sound_speed_km_per_s": 3.82, "mean_sound_speed_km_per_s": 4.26, "debye_temperature_K": 552, "minimum_lattice_thermal_conductivity_W_per_m_K": 1.5}, "ground_state": {"method": "r²SCAN", "program": "dft", "energy_above_hull_meV_per_atom": 59, "magnetic_order": "none"}, "notes_on_the_results": {"notes": ["The remaining notes are on the crystal's structure and ground state.", "In r²SCAN, a gap as narrow as this crystal's is often half the real one, or less."]}, "run_times": {"this_property": ["r²SCAN relaxation in a fixed cell for the elastic constants, 6 runs (14 atoms, 3,388 k-points): from 64 s (3 steps) to 5.7 min (7 steps) on 16 vCPUs (AMD EPYC), summing to 24 min.", "r²SCAN relaxation in a fixed cell for the elastic constants (14 atoms, 3,388 k-points, 7 steps): 1.7 min on one H100 GPU.", "r²SCAN single point for the elastic constants (14 atoms, 3,388 k-points): 30 s on 16 vCPUs (AMD EPYC).", "Together these used 6.5 vCPU-hours and 1.7 min of an H100."]}}